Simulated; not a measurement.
{"formula": "RbPrSe2", "space_group": "R-3m", "property": "large polarons", "method": {"name": "r²SCAN+rVV10, by Fröhlich's model and Feynman's solution of it, from the band masses, the Born charges and the vibrations at Γ, with the response to a field in r²SCAN", "program": "our DFT code", "known_error": "In our tests on six simple semiconductors and halides, the electrons' coupling lay within 20% of the value that follows from measurements in five (listed by Devreese, arXiv:cond-mat/0004497) and was half of it in CuCl (whose measured phonon we took from memory), and holes, edges of d or f bands and compounds of Pb, Bi or Po weren't tested; none of those tests used our PAW files with 4f in the core."}, "notes": ["Spin–orbit coupling is left out. Where an edge is made of the levels of Se, other than s levels, it can change that carrier's mass severalfold, and the other values change with the mass.", "With 4f held in the core, the band edges are those of the other electrons, and the real crystal may have a 4f level between them.", "Masses are in electron masses, at the polar phonons' energy from each band edge, and α is the Fröhlich coupling. The model leaves out short-range forces, which can trap a carrier whatever its α.", "Here k is in the reciprocal vectors of the cell that is given.", "The remaining notes are on the crystal's structure and ground state.", "Pr is calculated as trivalent, with its 4f electrons held in the core, so their moment and levels are left out. Its PAW file is pslibrary's, regenerated with an added f projector that was set by agreement with VASP.", "The gap in r²SCAN+rVV10 is usually too narrow, but the 4f levels that are left out, above all Pr's and Tb's, can really lie inside a wide gap, and make the real one narrower still."], "values": {"electron_frohlich_coupling": 2.1, "electron_polaron_binding_meV": 51, "electron_polaron_mass_m_e": 0.82, "hole_frohlich_coupling": 2.35, "hole_polaron_binding_meV": 56, "hole_polaron_mass_m_e": 1.1, "mean_longitudinal_polar_phonon_meV": 23}, "structure": {"cell": {"a": 4.37, "c": 23.75}, "sites": [["Rb", "3a", 0, 0, 0], ["Pr", "3b", 0, 0, 0.5], ["Se", "6c", 0, 0, 0.2351]], "relaxed_in": "r²SCAN+rVV10", "starting_structure": "a measured one from the Crystallography Open Database"}, "ground_state": {"method": "r²SCAN+rVV10", "program": "our DFT code", "energy_above_hull_meV_per_atom": 0, "magnetic_order_without_4f_moments": "none"}, "notes_on_the_results": {"notes": ["ε∞ is 5.04 and ε₀ is 12.2, and 1/ε∞ − 1/ε₀, as a mean over directions, is 0.115. The longitudinal polar modes that screen most lie between 20 and 24 meV.", "Electrons, at the zone-boundary point k = (0, 0.5, 1): the conductivity mass is 0.51, and α uses ⟨√m⟩² = 0.57. Summed over the polar modes, α is 2.10, and with a mean phonon of 23 meV the length √(ħ/2mω) is 16.9 Å. The polaron is bound by 50.6 meV, and its mass is 0.82. With the band's anisotropy, the coupling is taken to add to the polaron's mass as α = 2.40 would in a round band. By direction and band, the masses run from about 0.31 to 1.6 or more, so one mass stands for them only roughly.", "Holes, at Γ: the conductivity mass is 0.66, and α uses ⟨√m⟩² = 0.71, over 2 bands. Summed over the polar modes, α is 2.35, and with a mean phonon of 23 meV the length √(ħ/2mω) is 15.2 Å. The polaron is bound by 56.4 meV, and its mass is 1.1. With the band's anisotropy, the coupling is taken to add to the polaron's mass as α = 2.68 would in a round band. The bands' mixing, which is left out, would make the polaron heavier. By direction and band, the masses run from about 0.23 to 2.6 or more, so one mass stands for them only roughly."]}, "run_times": {"this_property": ["Our DFT code, r²SCAN+rVV10 finite-difference Γ-point phonons with their ground state (4 atoms, 108 k-points): 77 s on 16 vCPUs (AMD EPYC).", "Our DFT code, r²SCAN DFPT permittivity and Born charges with their ground state (4 atoms, 108 k-points, 256-point k-mesh for the field's response in a reduced basis, 400-point k-mesh for the sum of the electric susceptibility): 1.8 min on 4 vCPUs (AMD EPYC).", "Our DFT code, r²SCAN+rVV10 single point with band energies, 2 runs (4 atoms, 81 k-points): 10 s (bands at 56 k-points) and 12 s (bands at 98 k-points) on 4 vCPUs (Intel Xeon).", "Together these used 29 vCPU-minutes."]}}